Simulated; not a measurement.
{"formula": "LiLa2TaO6", "space_group": "P2_1/c", "property": "spin–orbit splittings at the band edges", "method": {"name": "r²SCAN with spin–orbit coupling", "program": "dft", "known_error": "In our tests on 11 semiconductors with no atom heavier than tellurium, r²SCAN's split-off energies were typically 5% under the measured ones (in Carrier and Wei, arXiv:cond-mat/0403409), while its gaps are usually too narrow, and its spin splittings have had only one test against measurement (Sakano et al., arXiv:1205.3005)."}, "notes": ["The bands, and so the gap, were made self-consistent with spin–orbit coupling, with no atom moved.", "The crystal has an inversion, which with time reversal keeps every level twofold, so no band's spins are split.", "Coordinates of k are in the reciprocal axes of the conventional cell.", "The remaining notes are on the crystal's structure and ground state.", "In a wide-gap oxide of Ti, V, Nb, Ta, Mo or W, the gap in r²SCAN is typically 0 to 15% below the measured edge of absorption, by our tests."], "structure": {"cell": {"a": 5.625, "b": 5.774, "c": 9.723, "beta": 125.03}, "sites": [["Li", "2a", 0, 0, 0], ["La", "4e", 0.2378, 0.0498, 0.7481], ["Ta", "2d", 0.5, 0, 0.5], ["O", "4e", 0.1684, 0.1905, 0.454], ["O", "4e", 0.26, 0.7163, 0.4478], ["O", "4e", 0.354, 0.0313, 0.2602]], "relaxed_in": "r²SCAN", "starting_structure": "a calculated one from the Open Quantum Materials Database"}, "values": {"r²SCAN_gap_without_the_coupling_eV": 4.47, "r²SCAN_gap_with_the_coupling_eV": 4.46, "valence_top_at": "zone-boundary point k = (0.5, 0, 0)", "conduction_bottom_at": "Γ", "valence_spin_splitting_meV": 0, "valence_spin_splitting_coefficient_α_eV_Å": 0, "conduction_spin_splitting_meV": 0, "conduction_spin_splitting_coefficient_α_eV_Å": 0}, "ground_state": {"method": "r²SCAN", "program": "dft", "energy_above_hull_meV_per_atom": 3, "magnetic_order": "none"}, "notes_on_the_results": {"notes": ["Without the coupling, neither edge is a threefold level that lies clear of the other bands, so no split-off energy is given."]}, "run_times": {"this_property": ["r²SCAN+SOC single point with band energies (20 atoms, 36 k-points, with a search for the band edges over many further k-points): 25 s on 16 vCPUs (AMD EPYC)."]}}